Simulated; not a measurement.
{"material": "PtIn₂ on 3C-SiC(001)", "family": "contacts to silicon carbide", "design": {"semiconductor": "3C-SiC", "face": "(001)", "contact": "PtIn2"}, "name": "PtIn₂ on 3C-SiC(001)", "semiconductor": "3C-SiC", "semiconductor_face": "(001)", "contact": "PtIn2", "contact_structure": "relaxed from COD 9009697", "contact_space_group": "Fm-3m", "spin": "none, so any magnetic order is left out", "terminating_element": null, "segregated_element": null, "method": "Periodic cells of alternating semiconductor and contact, each with two interfaces and its own orientation of the contact, which takes the strain. The learned potential PET-MAD chose each cell's endings and arrangement. Our DFT code then relaxed all but the semiconductor's middle in r²SCAN (PAW, 480 eV). A barrier joins r²SCAN's Fermi level to the bulk's HSE06 band edges through the electrostatic potential in that middle, with spin–orbit coupling in the valence edge. It and the interface energy are means of the cell's two interfaces. The interface energy is against the bulk semiconductor and the strained contact, whose strain energy is the learned potential's, at the chemical potentials given, which are in the middle of any range that is left free, and against the pure element for any added atoms. That with no reservoir has each cell at the potentials that favour it least, of those that the two crystals allow. A relaxation has settled once its forces are under 0.12 eV/Å and the next step promises under 0.03 eV, or once they are under 0.35 eV/Å and two steps have gained under 0.03 eV.", "check_against_measurements": {"summary": "This method failed its comparison with measurements on such contacts. Against 8 published barriers of cleanly laid or reacted contacts on bare 6H-SiC, it was 0.39 eV off (root mean square), and 0.18 eV too high on average. Seven more, on oxygen-covered 3C-SiC, were 0.71 eV too low. Over all 15, the difference between two contacts was 0.51 eV off, which is worse than the 0.41 eV of predicting none, and had the right sign in only 12 of 23 pairs that differ by 0.2 eV or more. Most compounds, and interface energies, are unchecked. The calculated gaps are 0.11 to 0.14 eV under the measured ones in Hara's thesis (Kyoto University). So these values are this method's, and aren't known to be a real contact's.", "properties": {}}, "notes": ["with one cell, the barrier is that of the arrangement found, and another search could give a different one", "every interface is clean and at 0 K; the search lets the outer 3 to 4 Å of each crystal mix, which for a reactive metal can take up most or all of the contact, as that may be only 11 Å thick", "the search is short and can miss the lowest arrangement, and the barriers have no image lowering or band bending", "the k-mesh is shifted to leave out the zone's centre, so states at a band's very edge aren't sampled; a negative barrier means that the Fermi level lies in the band, and its size is rough", "VASP supplied the band edges' small steps from the k-mesh to the true extrema, and the spin–orbit shift"], "electron_barrier_eV": 0.66, "hole_barrier_eV": 1.56, "hse06_band_gap_eV": 2.22, "interface_energy_J_per_m2": 0.81, "interface_energy_with_no_reservoir_J_per_m2": 2.27, "values_are": "means over the cells", "cells_without_a_result": 0, "barrier_standard_error_eV": 0.27, "barrier_standard_error_is": "from the 0.27 eV by which such a contact's cells usually scatter", "chemical_potentials_against_the_elements_eV": {"Si": -0.36, "C": -0.36, "Pt": -0.91, "In": -0.46}, "cells": [{"contact_face": "(100)", "contact_strains_percent": [-3.9, -3.9], "area_angstrom2": 37.9, "formula": "C40In16Pt14Si44", "electron_barrier_eV": 0.66, "hole_barrier_eV": 1.56, "interface_energy_J_per_m2": 0.81, "k_mesh": [4, 4, 1], "largest_force_eV_per_angstrom": 0.082, "relaxation_settled": true, "thickest_mixed_layer_angstrom": 0.0, "contact_atoms": 30, "contact_atoms_over_3.6_angstrom_from_the_semiconductors": 22, "structure_from_the_learned_potential": {"lattice_angstrom": [[6.157, 0.0, 0.0], [0.0, 6.157, 0.0], [-1.551, -1.551, 39.173]], "species": ["In", "In", "In", "In", "Pt", "Pt", "Pt", "Pt", "Si", "Si", "Si", "Si", "C", "C", "C", "C", "Si", "Si", "Si", "Si", "C", "C", "C", "C", "Si", "Si", "Si", "Si", "C", "C", "C", "C", "Si", "Si", "Si", "Si", "C", "C", "C", "C", "Si", "Si", "Si", "Si", "C", "C", "C", "C", "Si", "Si", "Si", "Si", "C", "C", "C", "C", "Si", "Si", "Si", "Si", "C", "C", "C", "C", "Si", "Si", "Si", "Si", "C", "C", "C", "C", "Si", "Si", "Si", "Si", "C", "C", "C", "C", "Si", "Si", "Si", "Si", "C", "C", "C", "C", "Si", "Si", "Si", "Si", "Pt", "Pt", "Pt", "Pt", "In", "In", "In", "In", "Pt", "Pt", "In", "In", "In", "In", "Pt", "Pt", "In", "In", "In", "In", "Pt", "Pt"], "cartesian_positions_angstrom": [[0.002, 4.621, -16.176], [3.081, 4.624, -16.177], [3.081, 1.543, -16.176], [0.002, 1.545, -16.177], [4.62, 0.006, -14.35], [1.542, 3.085, -14.351], [1.539, 0.006, -14.25], [4.617, 3.085, -14.251], [3.105, 6.165, -12.545], [0.027, 3.086, -12.545], [6.129, 0.007, -12.544], [3.05, 3.086, -12.544], [-0.0, 4.625, -11.441], [3.077, 4.625, -11.442], [-0.001, 1.547, -11.442], [3.078, 1.547, -11.441], [4.617, 4.623, -10.351], [1.539, 4.626, -10.35], [1.539, 1.544, -10.351], [4.618, 1.547, -10.35], [4.618, 0.006, -9.265], [1.539, 3.084, -9.265], [4.617, 3.085, -9.264], [1.539, 0.006, -9.263], [0.0, 0.004, -8.169], [-0.0, 3.083, -8.17], [3.079, 0.004, -8.17], [3.079, 3.083, -8.17], [6.156, 1.544, -7.082], [6.156, 4.621, -7.082], [3.077, 4.622, -7.082], [3.077, 1.544, -7.082], [4.617, 4.62, -5.99], [1.538, 4.62, -5.99], [4.617, 1.541, -5.99], [1.539, 1.541, -5.989], [1.539, 0.001, -4.901], [1.539, 3.08, -4.902], [4.617, 0.002, -4.902], [4.618, 3.08, -4.902], [3.079, 3.079, -3.81], [3.079, 0.0, -3.81], [6.157, 3.079, -3.81], [6.157, 0.0, -3.81], [3.079, 4.618, -2.721], [3.079, 1.539, -2.721], [6.157, 4.618, -2.721], [6.157, 1.539, -2.721], [4.618, 1.539, -1.633], [4.618, 4.618, -1.633], [1.539, 1.539, -1.633], [1.539, 4.618, -1.633], [4.618, 3.079, -0.544], [4.618, 0.0, -0.544], [1.539, 3.079, -0.544], [1.539, 0.0, -0.544], [0.0, 0.0, 0.544], [0.0, 3.079, 0.544], [3.079, 0.0, 0.544], [3.079, 3.079, 0.544], [0.0, 1.539, 1.633], [0.0, 4.618, 1.633], [3.079, 1.539, 1.633], [3.079, 4.618, 1.633], [1.539, 4.618, 2.721], [1.539, 1.539, 2.721], [4.618, 4.618, 2.721], [4.618, 1.539, 2.721], [1.539, 0.0, 3.81], [1.539, 3.079, 3.81], [4.618, 0.0, 3.81], [4.618, 3.079, 3.81], [3.079, 3.077, 4.899], [3.079, -0.001, 4.898], [6.158, 3.077, 4.898], [6.158, -0.001, 4.899], [6.158, 4.616, 5.991], [3.079, 1.537, 5.992], [3.079, 4.617, 5.994], [0.0, 1.538, 5.994], [4.621, 4.614, 7.08], [1.538, 4.615, 7.079], [4.617, 1.536, 7.081], [1.542, 1.536, 7.08], [4.618, 6.153, 8.172], [4.618, 3.075, 8.173], [1.54, 3.076, 8.172], [1.54, 6.153, 8.172], [3.08, 3.1, 9.276], [3.08, 6.126, 9.275], [6.159, 3.048, 9.275], [0.002, 0.021, 9.275], [3.069, 1.533, 10.982], [6.147, 4.612, 10.982], [3.07, 4.614, 11.08], [6.149, 1.535, 11.08], [4.61, 6.152, 12.905], [1.532, 3.074, 12.905], [1.53, 6.152, 12.906], [4.609, 3.074, 12.906], [3.07, 1.532, 14.596], [6.148, 4.611, 14.596], [4.61, 3.073, 16.272], [1.532, 6.152, 16.272], [4.61, 6.152, 16.272], [1.532, 3.074, 16.272], [6.149, 1.532, 17.953], [3.07, 4.61, 17.953], [1.53, 3.073, 19.63], [4.609, 6.151, 19.63], [1.53, 6.151, 19.63], [4.609, 3.072, 19.63], [3.068, 1.531, 21.309], [6.146, 4.61, 21.309]]}, "structure_relaxed_in_r2scan": {"lattice_angstrom": [[6.157, 0.0, 0.0], [0.0, 6.157, 0.0], [-1.546, -1.547, 39.239]], "species": ["In", "In", "In", "In", "Pt", "Pt", "Pt", "Pt", "Si", "Si", "Si", "Si", "C", "C", "C", "C", "Si", "Si", "Si", "Si", "C", "C", "C", "C", "Si", "Si", "Si", "Si", "C", "C", "C", "C", "Si", "Si", "Si", "Si", "C", "C", "C", "C", "Si", "Si", "Si", "Si", "C", "C", "C", "C", "Si", "Si", "Si", "Si", "C", "C", "C", "C", "Si", "Si", "Si", "Si", "C", "C", "C", "C", "Si", "Si", "Si", "Si", "C", "C", "C", "C", "Si", "Si", "Si", "Si", "C", "C", "C", "C", "Si", "Si", "Si", "Si", "C", "C", "C", "C", "Si", "Si", "Si", "Si", "Pt", "Pt", "Pt", "Pt", "In", "In", "In", "In", "Pt", "Pt", "In", "In", "In", "In", "Pt", "Pt", "In", "In", "In", "In", "Pt", "Pt"], "cartesian_positions_angstrom": [[0.0, 4.621, -16.242], [3.079, 4.621, -16.242], [3.079, 1.542, -16.242], [0.0, 1.542, -16.242], [4.618, 0.003, -14.37], [1.54, 3.081, -14.37], [1.539, 0.003, -14.321], [4.618, 3.081, -14.322], [3.105, 6.159, -12.539], [0.026, 3.081, -12.539], [6.131, 0.002, -12.538], [3.052, 3.08, -12.538], [0.0, 4.62, -11.448], [3.079, 4.62, -11.448], [-0.0, 1.541, -11.448], [3.079, 1.541, -11.448], [4.618, 4.619, -10.359], [1.539, 4.621, -10.359], [1.539, 1.54, -10.36], [4.618, 1.542, -10.359], [4.618, 0.002, -9.267], [1.54, 3.08, -9.268], [4.618, 3.081, -9.267], [1.539, 0.002, -9.267], [-0.0, 0.001, -8.176], [0.001, 3.08, -8.176], [3.079, 0.001, -8.176], [3.078, 3.08, -8.176], [6.157, 1.541, -7.084], [6.157, 4.619, -7.084], [3.078, 4.619, -7.084], [3.078, 1.54, -7.084], [4.618, 4.618, -5.992], [1.539, 4.618, -5.992], [4.618, 1.54, -5.992], [1.539, 1.54, -5.993], [1.539, 0.0, -4.901], [1.539, 3.079, -4.901], [4.618, 0.0, -4.901], [4.618, 3.079, -4.901], [3.079, 3.079, -3.81], [3.079, 0.0, -3.81], [6.157, 3.079, -3.81], [6.157, 0.0, -3.81], [3.079, 4.618, -2.721], [3.079, 1.539, -2.721], [6.157, 4.618, -2.721], [6.157, 1.539, -2.721], [4.618, 1.539, -1.633], [4.618, 4.618, -1.633], [1.539, 1.539, -1.633], [1.539, 4.618, -1.633], [4.618, 3.079, -0.544], [4.618, 0.0, -0.544], [1.539, 3.079, -0.544], [1.539, 0.0, -0.544], [0.0, 0.0, 0.544], [0.0, 3.079, 0.544], [3.079, 0.0, 0.544], [3.079, 3.079, 0.544], [0.0, 1.539, 1.633], [0.0, 4.618, 1.633], [3.079, 1.539, 1.633], [3.079, 4.618, 1.633], [1.539, 4.618, 2.721], [1.539, 1.539, 2.721], [4.618, 4.618, 2.721], [4.618, 1.539, 2.721], [1.539, 0.0, 3.81], [1.539, 3.079, 3.81], [4.618, 0.0, 3.81], [4.618, 3.079, 3.81], [3.078, 3.079, 4.902], [3.078, -0.0, 4.902], [6.157, 3.078, 4.902], [6.157, 0.001, 4.902], [6.157, 4.618, 5.992], [3.078, 1.539, 5.992], [3.078, 4.618, 5.992], [-0.0, 1.54, 5.992], [4.618, 4.618, 7.084], [1.538, 4.618, 7.084], [4.617, 1.539, 7.084], [1.54, 1.539, 7.084], [4.618, 6.157, 8.172], [4.618, 3.078, 8.172], [1.539, 3.079, 8.172], [1.539, 6.157, 8.172], [3.078, 3.104, 9.262], [3.078, 6.131, 9.261], [6.157, 3.052, 9.261], [-0.0, 0.025, 9.262], [3.076, 1.538, 11.046], [6.154, 4.617, 11.046], [3.076, 4.618, 11.091], [6.155, 1.539, 11.091], [4.615, 6.156, 12.964], [1.536, 3.078, 12.964], [1.535, 6.155, 12.964], [4.614, 3.077, 12.964], [3.074, 1.537, 14.569], [6.152, 4.615, 14.569], [4.612, 3.076, 16.3], [1.534, 6.154, 16.3], [4.612, 6.154, 16.3], [1.534, 3.075, 16.3], [6.151, 1.536, 17.979], [3.072, 4.614, 17.979], [1.533, 3.075, 19.658], [4.611, 6.153, 19.658], [1.532, 6.153, 19.658], [4.611, 3.074, 19.658], [3.072, 1.535, 21.39], [6.15, 4.613, 21.39]]}}], "notes_on_the_results": {"notes": ["the search could add or remove atoms at the chemical potentials given, as if from a reservoir, and the interface energy includes what that gained; had the two crystals been their only source, with pure elements left over, the same cells would give 2.27 J/m², or less if those elements reacted in turn"]}, "run_times": ["structure search with the learned potential PET-MAD, 2 runs (114 to 175 atoms): 763 to 966 s each on 16 vCPUs (AMD EPYC).", "r²SCAN relaxation in our DFT code (114 atoms): 70 s on 16 vCPUs (Intel Xeon).", "r²SCAN single point in our DFT code (114 atoms): 139 s on 16 vCPUs (AMD EPYC)."]}